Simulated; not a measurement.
{"formula": "Al2TiBr8", "space_group": "Pnnm", "property": "magnetic ordering temperature, exchange couplings and magnons", "method": {"name": "r²SCAN+U+rVV10 (U = 1.4 eV on Ti) fit to collinear orders' energies, with a classical Monte Carlo", "program": "The DFT code and UppASD 6.0.2", "known_error": "On oxides and fluorides with a U it was mostly too low, and came within a quarter of the measured ordering temperature for 7 of 9 in our first test but only 1 of 11 in a second, where it gave 0.1 to 2 times the measured one, and it was far too high for a ferromagnetic iodide."}, "notes": ["The couplings are from the energies of collinear orders, with the relaxed crystal held. 11 runs were made, in cells of up to 44 atoms. The k-meshes have 8 to 18 points.", "The Curie–Weiss temperature is much rougher than an ordering temperature, and can have the wrong sign where couplings compete.", "A coupling's neighbours are the number of such pairs that an atom of its first site has, on average.", "With the same couplings, quantum spins S would have mean-field and Curie–Weiss temperatures (S + 1)/S times as large as these classical ones.", "With a U the couplings and magnons may still be too strong. Classical spins order too low, which can hide that in the temperature.", "The remaining notes are on the crystal's structure and ground state.", "In our tests on five chlorides and bromides, the gap in r²SCAN with a U was up to 1.5 eV too narrow.", "r²SCAN+U+rVV10 can choose the wrong magnetic order, or give one to a crystal that really has none."], "caution": "Some of these results are doubtful; see the notes after them.", "values": {"neel_temperature_K": null, "mean_field_temperature_K": 6.0, "curie_weiss_temperature_K": -5.7, "model_keeps_the_order": true, "magnon_bandwidth_meV": 1.6, "fastest_magnon_speed_km_per_s": 1.5, "mean_spins_with_what_they_induce_μB": {"Ti": 2.0}, "chief_couplings": [{"pair": "Ti–Ti", "distance_Å": 6.31, "neighbours": 2, "spins": "opposed", "J_meV": -0.78}, {"pair": "Ti–Ti", "distance_Å": 8.05, "neighbours": 2, "spins": "opposed", "J_meV": 0.0}, {"pair": "Ti–Ti", "distance_Å": 8.37, "neighbours": 8, "spins": "half opposed", "J_meV": 0.01}]}, "structure": {"cell": {"a": 6.307, "b": 13.264, "c": 8.048}, "sites": [["Al", "4g", 0.3974, 0.1786, 0], ["Ti", "2a", 0, 0, 0], ["Br", "4g", 0.2323, 0.8247, 0], ["Br", "4g", 0.2803, 0.3398, 0], ["Br", "8h", 0.2376, 0.5874, 0.2747]], "relaxed_in": "r²SCAN+U+rVV10 (U = 1.4 eV on Ti)", "starting_structure": "a measured one from the Crystallography Open Database"}, "ground_state": {"method": "r²SCAN+U+rVV10", "program": "dft", "energy_above_hull_meV_per_atom": 0, "magnetic_order": "antiferromagnetic"}, "notes_on_the_results": {"notes": ["They are fitted to E = −Σ J e·e over pairs of unit vectors, so a positive J favours parallel spins. There are 3 couplings, out to 8.4 Å, which take in those of longer bonds. The fit misses the energies by 0.00 meV per spin, where those energies span 1.6 meV per spin.", "All of one atom's couplings add up to: Ti +1.56 meV. In such a sum each counts as positive where it favours this order. In the model, parallel spins lie 1.5 meV per spin above this order, with the structure held.", "In the model this order is stable against every small turn, so no spiral, canting or other order lies lower.", "In a classical Monte Carlo (UppASD) it orders at 0.48 K, against 6.0 K in mean field. Its couplings of over a twentieth of the strongest join the spins only into chains. The Monte Carlo's figure then rests on what little holds the order together, and on the shape of the sample that was simulated, so it isn't given as a value. Whether and where the real crystal orders would also depend on quantum fluctuations and on the anisotropy, which is left out.", "The magnons are from linear spin-wave theory without anisotropy. The long waves' speed in the slowest direction couldn't be settled.", "The remaining notes are on the crystal's structure and ground state.", "The crystal's relaxation began in space group Pnn2 with 22 atoms in the primitive cell, and ended within 0.03 Å of the higher symmetry of space group Pnnm."]}, "run_times": {"this_property": ["r²SCAN+U+rVV10 single point, 11 runs (spin-polarised): from 11 s (22 atoms, 18 k-points) to 28 s (44 atoms, 12 k-points) on 16 vCPUs (AMD EPYC), summing to 4.0 min.", "UppASD, classical Heisenberg Monte Carlo temperature scan with the model's ground state and spin waves (4 spins and 24 couplings per cell, supercells of some thousands of spins): 14 s on 16 vCPUs (Intel Xeon).", "Together these used 67 vCPU-minutes."]}}